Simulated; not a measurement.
{"formula": "Zr6Ge2Si", "space_group": "P-62m", "property": "optical response and colour of a metal", "method": {"name": "r²SCAN", "program": "dft", "known_error": "In our tests on 21 metals, its reflectance near 633 nm missed the measured one by 4 percentage points in the median, but by 19 to 28 in copper, TiN and AuAl₂, and in an earlier test by 38 in VN."}, "notes": ["The spectrum is that of independent particles, without local fields or spin–orbit coupling. The free electrons' damping isn't calculated, but taken as 0.1 eV. The transitions between bands are smeared by 0.1 eV, and their lifetimes, which would smooth peaks and dips, are left out.", "A reflectance is a flat surface's at normal incidence, and the colour is that of its mirror reflection in daylight. They and ε are means over polarisations. The film is free-standing and has that mean ε, and the sunlight is AM1.5G. The sphere is far smaller than the wavelength, and a value for a range is a mean over photon energy. The dip is the lowest clear local minimum from 390 to 750 nm, and its place is only rough.", "The lowest plasmon is taken as the first energy at which ε₁ rises through zero with an ε₂ under 2, or under 5 if that zero is sharp. The strongest peak of energy loss can lie far higher. Over 8 eV ε₁ often grazes zero, so the plasmon can be many eV wide, and another zero could have counted. Its energy hasn't been tested against measurement."], "structure": {"cell": {"a": 7.413, "c": 3.813}, "sites": [["Zr", "3f", 0.2529, 0, 0], ["Zr", "3g", 0.5973, 0, 0.5], ["Ge", "2c", "1/3", "2/3", 0], ["Si", "1b", 0, 0, 0.5]], "relaxed_in": "r²SCAN", "starting_structure": "a calculated one from the Open Quantum Materials Database"}, "values": {"unscreened_plasma_energy_of_free_electrons_eV": 2.74, "least_unscreened_plasma_energy_over_polarisations_eV": 1.85, "polarisation_of_plasmon_and_onset": "along c", "lowest_plasmon_eV": 17.17, "interband_onset_eV": null, "reflectance_percent": {"450 nm": 37, "550 nm": 54, "633 nm": 59, "650 nm": 60}, "permittivity_at_633_nm": {"ε1": -4.0, "ε2": 23}, "dip_in_reflectance": {"wavelength_nm": 440, "reflectance_percent": 37}, "interband_ε2": {"0.5 eV": 45, "0.75 eV": 24, "1 eV": 22, "1.25 eV": 30, "1.5 eV": 35, "2 eV": 22, "3 eV": 14, "5 eV": 8.2}, "plasmonic_quality_−ε1/ε2_at_633_nm": 0.17, "colour_CIELAB": {"L*": 78, "a*": 3, "b*": 17, "C*": 17}, "sunlight_absorbed_by_an_opaque_piece_percent": 46, "daylight_through_a_10_nm_film_percent": 29, "width_of_hyperbolic_range_eV": 0.0, "absorption_of_a_small_sphere_in_water_um2_per_um3": {"400 to 700 nm": 15, "700 to 1350 nm": 3.6}, "mean_interband_ε2_from_800_to_2500_nm": 29}, "ground_state": {"method": "r²SCAN", "program": "dft", "energy_above_hull_meV_per_atom": 20, "magnetic_order": "none"}, "notes_on_the_results": {"notes": ["The free electrons' plasma energy is 2.74 eV (1.8 across c and 4.0 along c). The plasmon is given for light polarised along c, where the crystal conducts best. That polarisation's ε₁ first rises through zero at 0.80 eV, but with an ε₂ of 14 that is too damped to count as a plasmon. The lowest zero that is sharp, or has little loss, is the plasmon at 17.17 eV.", "Up to 8 eV, the mean ε₂ of the transitions between bands has local peaks of 36 at 1.6 eV and 17 at 3.4 eV. For light polarised along c, the ε₂ of the transitions between bands is already over 1 at 0.3 eV, the lowest energy that is looked at, so no onset is given. A clear window, in which it stays under 1 just above the plasmon, is looked for only where the plasmon lies under 5 eV.", "At 633 nm, depending on the polarisation, it reflects 62% across c and 55% along c, a contrast of 7 points.", "Between 0.5 and 5 eV, a small sphere of it in water absorbs with its most prominent peak at 2.44 eV, where its cross-section for each volume is 23 μm² per μm³ and ε is −0.32 + 9.7i for the polarisation that absorbs most. By 5 eV that cross-section has risen further, to 51. The sphere's plasmon needs ε₁ near −3.5 and a small ε₂.", "From 3.53 eV to 4.29 eV, ε₁ is negative for one polarisation and positive for another, and that is the widest of several such stretches. But to count as hyperbolic it has to be larger in size than ε₂ in both, and no such range is 0.05 eV wide. Within that stretch it comes nearest at 3.96 eV, where ε is −2.9 + 14i across c and 2.8 + 13i along c."]}, "run_times": {"this_property": ["r²SCAN single point with independent-particle optics (9 atoms, 432 k-points, 136 bands, k·p interpolation between the k-points): 98 s on 4 vCPUs (AMD EPYC)."]}}